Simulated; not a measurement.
{"formula": "ScGaGe2", "space_group": "I4/mmm", "property": "orbital make-up of the electronic states", "method": {"name": "r²SCAN, with Löwdin's projections of the states", "program": "our DFT code", "known_error": "In our tests on 61 crystals, our DFT code and VASP agreed within 0.05 eV on a centre and 1 point on a share nine times in ten, but another choice of orbitals often changes a share by 10 to 60% of itself, and typically moves a centre by 0.1 eV, or by 0.3 for an early metal's d and 0.7 for a metal's p."}, "notes": ["Our DFT code projects the states on free atoms' orbitals, made orthogonal by Löwdin's method, and our own script averages over energy, so counts and shares are approximate.", "A shell's centre is the mean energy of the middle 80% of its filled states, over all its element's atoms, and its marks are the means around their 10% and 90% points. Its count includes its share of the bonds, so a formally empty shell has one too.", "Energies are from the Fermi level, and states are counted down to −17 eV. A shell may have gaps between its marks, so its centre is a mean and needn't be a level. Weight in a distant band can pull a mark far out, and the centre too.", "Densities of states are of both spins, and are converged to about 5%, except beside narrow peaks and in dips. Those at the Fermi level are averaged over about 0.1 eV, so beside a steep edge they take in its tail.", "The rest of the states lies in shells that aren't named, such as most elements' outer s, or in no orbital, as between the atoms. Most metals' empty p shells aren't projected on, so their neighbours' counts and shares take in part of that weight.", "The d shell of Sc is wide enough to take in part of the neighbours' states, so its weight in the filled states and at the Fermi level can be too high."], "values": {"filled_shells": {"Sc 3d": {"electrons_per_atom": 2.1, "centre_eV": -2.46, "lower_mark_eV": -7.4, "upper_mark_eV": -0.5}, "Ga 4s": {"electrons_per_atom": 1.3, "centre_eV": -5.92, "lower_mark_eV": -10.2, "upper_mark_eV": -1.6}, "Ga 4p": {"electrons_per_atom": 1.8, "centre_eV": -4.63, "lower_mark_eV": -10.7, "upper_mark_eV": -1.1}, "Ge 4s": {"electrons_per_atom": 1.4, "centre_eV": -8.44, "lower_mark_eV": -11.8, "upper_mark_eV": -3.0}, "Ge 4p": {"electrons_per_atom": 2.7, "centre_eV": -3.82, "lower_mark_eV": -8.9, "upper_mark_eV": -1.1}}, "states_at_the_fermi_level_per_eV_per_atom": 0.32, "mean_states_per_eV_per_atom_in_ranges_from_the_fermi_level": {"−1.5 to 0 eV": 0.36, "−0.3 to 0 eV": 0.31, "0 to 0.3 eV": 0.36, "0 to 1.5 eV": 0.55}, "shares_at_the_fermi_level_percent": {"Sc 3d": 35, "Ge 4p": 34, "Ga 4p": 13, "Ge 4s": 10, "Ga 4s": 4, "the rest": 4}, "states_at_the_fermi_level_per_eV_per_atom_of_its_element": {"Sc 3d": 0.45, "Ga 4s": 0.05, "Ga 4p": 0.17, "Ge 4s": 0.064, "Ge 4p": 0.22}}, "structure": {"cell": {"a": 4.026, "c": 8.71}, "sites": [["Sc", "2a", 0, 0, 0], ["Ga", "2b", 0, 0, 0.5], ["Ge", "4d", 0, 0.5, 0.25]], "relaxed_in": "r²SCAN", "starting_structure": "a calculated one from the Alexandria database"}, "ground_state": {"method": "r²SCAN", "program": "our DFT code", "energy_above_hull_meV_per_atom": 147, "magnetic_order": "none"}, "notes_on_the_results": {"notes": ["Within 1.5 eV of the Fermi level the density of states, per eV and atom and averaged over about 0.1 eV, is highest (0.71) at +1.10 eV. Within 1.5 eV of the Fermi level it is lowest (0.28) at −0.55 eV."]}, "run_times": {"this_property": ["Our DFT code, r²SCAN single point with density of states (4 atoms, 10×10×10 k-mesh, 18×18×18 k-mesh for the density of states): 43 s on 4 vCPUs (Intel Xeon)."]}}